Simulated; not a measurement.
{"formula": "NdMn2Si2", "space_group": "I4/mmm", "property": "altermagnetism and spin splitting", "method": {"name": "r²SCAN", "program": "our DFT code", "known_error": "Its classing of a given order agreed with a second analysis for all 137 antiferromagnets in our tests, so it is as sure as the calculated order and structure."}, "notes": ["These values belong to the calculated collinear order, which may well not be the real one, and another order would have others.", "In the calculated order, spins are opposed in all of the Mn–Mn pairs at 2.92 Å and in none at 4.12 Å. The real crystal's pattern can be another.", "The class leaves out the moments of the 4f electrons that are held in the core, and so holds only while those have no order of their own.", "The remaining notes are on the crystal's structure and ground state.", "Nd is calculated as trivalent, with its 4f electrons held in the core, so their moment and levels are left out. Its PAW file is pslibrary's, regenerated with an added f projector that was set by agreement with VASP.", "r²SCAN can give a metal moments that are too large, or that the real one lacks, and can choose the wrong order.", "r²SCAN's large moments on Mn made several metals' volumes over 5% too large in our tests."], "structure": {"cell": {"a": 4.123, "c": 10.456}, "sites": [["Nd", "2a", 0, 0, 0], ["Mn", "4d", 0, 0.5, 0.25], ["Si", "4e", 0, 0, 0.3826]], "relaxed_in": "r²SCAN", "starting_structure": "a measured one from the Crystallography Open Database"}, "values": {"is_altermagnet_without_4f_moments": false, "largest_spin_moment_within_a_sphere_without_4f_moments_μB": 3.42}, "ground_state": {"method": "r²SCAN", "program": "our DFT code", "energy_above_hull_meV_per_atom": 0, "magnetic_order_without_4f_moments": "antiferromagnetic"}, "notes_on_the_results": {"notes": ["It isn't an altermagnet, since an inversion takes one spin's atoms to the other's, which makes the two spins' bands the same at every k-point. None of the orders that were searched is one."]}}